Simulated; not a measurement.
{"formula": "SrOs2P2", "space_group": "I4/mmm", "property": "Mössbauer parameters", "of": {"nucleus": "189Os"}, "method": {"name": "r²SCAN", "program": "dft", "known_error": "These runs use's own PAW data, which differ from the ground state's."}, "notes": ["The parameters are for atoms at rest. Velocities are for the γ ray of 36.2 keV. The coupling is eQVzz, for the ground level's tabulated quadrupole moment Q of +860 mb (Stone, IAEA, INDC(NDS)-0833, 2021).", "The isomer shift is against a source of ¹⁸⁹Ir, from the density at the nucleus by a straight line that is fitted to the measured shifts of 5 sites. So few sites, none of them in an alloy, make the known error itself unsure, and three of them are complex ions, which we calculated in salts of our own choice. We haven't compared this nucleus's calculated couplings with measured ones.", "Spin–orbit coupling is left out, which can move the gradients at and beside Os. In our tests it moved some heavy elements' by next to nothing, and Bi's in Bi₂Se₃ by over half."], "values": {"sites": {"Os": {"isomer_shift_mm_per_s": 0.7, "quadrupole_coupling_mm_per_s": 16.61, "Vzz_1e21_V_per_m2": 23.3, "asymmetry": 0, "Vzz_axis": "along c"}}}, "structure": {"cell": {"a": 4.055, "c": 11.374}, "sites": [["Sr", "2a", 0, 0, 0], ["Os", "4d", 0, 0.5, 0.25], ["P", "4e", 0, 0, 0.3503]], "relaxed_in": "r²SCAN", "starting_structure": "a calculated one from the Materials Project"}, "ground_state": {"method": "r²SCAN", "program": "dft", "energy_above_hull_meV_per_atom": 0, "magnetic_order": "none"}, "notes_on_the_results": {"notes": ["By Löwdin's projections in the DFT code, Os's d orbitals hold 7.28 electrons, and dxy + dx²−y² − (dxz + dyz)/2 − dz² is −0.26, with z along the axis of Vzz. These counts move charge from anions to cations, so they compare only between sites with like neighbours, and to about 0.03 electron. A positive imbalance makes Vzz more positive, but uneven p orbitals, which aren't counted, often outweigh it."]}, "run_times": {"this_property": ["r²SCAN single point with electric field gradients (5 atoms, 4,000 k-points): 26 s on 4 vCPUs (Intel Xeon).", "r²SCAN single point with electric field gradients on a coarser k-mesh as a check (5 atoms, 2,048 k-points): 12 s on 4 vCPUs (Intel Xeon).", "r²SCAN single point (5 atoms, 864 k-points): 8 s on 4 vCPUs (AMD EPYC).", "Together these used 3.1 vCPU-minutes."]}}